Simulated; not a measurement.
{"formula": "Sc3Zn", "space_group": "Immm", "property": "magnetic ground state among collinear orders", "method": {"name": "r²SCAN", "program": "dft", "known_error": "On metals with no moment on V to Ni or in an f shell in our tests, it told rightly whether a magnet has a net moment or is an antiferromagnet in 4 of 7, gave moments to 7 of 18 that have no magnetic order, and made weak magnets' moments several times too large. Its competing phases and elements may have used any of our builds. Put on one zero, their energies agreed within 0.13 meV per atom in nine of ten, but about one magnetic run in fifty ended in another state."}, "values": {"magnetic_order": "none", "kind_of_order_is_decided_in_this_method": true, "net_moment_μB_per_formula_unit": 0.0}, "structure": {"cell": {"a": 3.46, "b": 4.81, "c": 10.354}, "sites": [["Sc", "2a", 0, 0, 0], ["Sc", "4j", 0.5, 0, 0.2836], ["Zn", "2c", 0.5, 0.5, 0]], "relaxed_in": "r²SCAN", "starting_structure": "a calculated one from the Alexandria database"}, "ground_state": {"method": "r²SCAN", "program": "dft", "energy_above_hull_meV_per_atom": 46}, "notes_on_the_results": {"notes": ["No lower state came from starting with parallel or opposed spins."]}}